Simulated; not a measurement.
{"formula": "NaCl", "space_group": "Fm-3m", "property": "sound speeds, the Debye temperature, and rough estimates of the thermal conductivity", "method": {"name": "Christoffel's equation for sound, starting from the crystal as relaxed in BEEF-vdW", "program": "VASP 6.6.1", "run_in": "BEEF-vdW", "by_quantity": ["Debye temperature, longitudinal speed of sound, transverse speed of sound: BEEF-vdW, from the elastic constants"], "in_general": "The elastic constants, from strained cells in the ground state's own method, give the speeds and the Debye temperature. Cahill's model gives the conductivity of a glass, and Slack's formula a rough one for the crystal, with no scattering calculated and the anharmonicity guessed from Poisson's ratio. In our test on 51 measured crystals, with r²SCAN's elastic constants, Slack's was typically off by a factor of 2.6, either way. The ground state's own program gives the stresses. Our own scripts fit the elastic constants to them, and apply the published formulas."}, "values": {"longitudinal_sound_speed_of_a_polycrystal_in_km/s": 4.61, "shear_sound_speed_of_a_polycrystal_in_km/s": 2.71, "Debye_mean_of_the_sound_speeds_in_km/s": 3.0, "highest_sound_speed_in_any_direction_in_km/s": 4.87, "lowest_sound_speed_in_any_direction_in_km/s": 2.52, "acoustic_impedance_of_a_polycrystal_in_MRayl": 9.6, "Debye_temperature_from_the_elastic_constants_in_K": 313, "least_lattice_thermal_conductivity_at_300_K_by_Cahill's_model_in_W/(m_K)": 0.64, "lattice_thermal_conductivity_at_300_K_by_Slack's_formula_in_W/(m_K)": 8.4}, "structure": {"cell": {"a": 5.709}, "sites": [["Na", "4a", 0, 0, 0], ["Cl", "4b", 0.5, 0.5, 0.5]], "relaxed_in": "BEEF-vdW", "starting_structure": "a measured one from the Crystallography Open Database"}, "notes_on_the_results": {"notes": ["Sound, from the elastic constants by VASP's BEEF-vdW: in a polycrystal 4.61 km/s lengthwise and 2.71 in shear, from a bulk modulus of 23.9 GPa, a shear modulus of 15.3 GPa and a density of 2.09 g/cm³. Its acoustic impedance is 9.6 MRayl.", "The three waves' speeds in km/s are 4.87, 2.52 and 2.52 along a. Over all directions they range from 2.52 to 4.87.", "Debye temperature: 313 K, from a mean speed of 3.00 km/s, which is over the single crystal's directions and weights the slowest waves most.", "Cahill's model gives 0.64 W/(m K) at 300 K for the conductivity that its lattice would have as a glass, which is roughly the least that it could have.", "Slack's formula gives 8.4 W/(m K) at 300 K, for 2 atoms in the primitive cell and a Grüneisen parameter of 1.43, which is only guessed from Poisson's ratio, 0.24. No scattering of phonons was calculated."]}, "run_times": {"this_calculation": ["The learned potential PET-OMat, finite-difference Hessian to precondition DFT's relaxation, 2 runs (2 atoms): 2 s each on 4 vCPUs (AMD EPYC).", "VASP, BEEF-vdW relaxation in a fixed cell for the elastic constants, 2 runs (2 atoms, 7×7×7 k-mesh, 1 step): 11 to 17 s each on 16 vCPUs (AMD EPYC).", "Together these used 7.7 vCPU-minutes."]}}